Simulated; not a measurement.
{"formula": "Sc2MgPt3", "space_group": "P4/mmm", "property": "orbital make-up of the electronic states", "method": {"name": "r²SCAN, with Löwdin's projections of the states", "program": "our DFT code", "known_error": "In our tests on 61 crystals, our DFT code and VASP agreed within 0.05 eV on a centre and 1 point on a share nine times in ten, but another choice of orbitals often changes a share by 10 to 60% of itself, and typically moves a centre by 0.1 eV, or by 0.3 for an early metal's d and 0.7 for a metal's p."}, "notes": ["Our DFT code projects the states on free atoms' orbitals, made orthogonal by Löwdin's method, and our own script averages over energy, so counts and shares are approximate.", "A shell's centre is the mean energy of the middle 80% of its filled states, over all its element's atoms, and its marks are the means around their 10% and 90% points. Its count includes its share of the bonds, so a formally empty shell has one too.", "Energies are from the Fermi level, and states are counted down to −12 eV, or −17 for Sc 3d. A shell may have gaps between its marks, so its centre is a mean and needn't be a level. Weight in a distant band can pull a mark far out, and the centre too.", "Densities of states are of both spins, and are converged to about 5%, except beside narrow peaks and in dips. Those at the Fermi level are averaged over about 0.1 eV, so beside a steep edge they take in its tail.", "The d shell of Sc is wide enough to take in part of the neighbours' states, so its weight in the filled states and at the Fermi level can be too high.", "These states are calculated without spin–orbit coupling, which would split Pt 5d."], "caution": "Some of these results are doubtful; see the notes after them.", "structure": {"cell": {"a": 3.266, "c": 9.586}, "sites": [["Sc", "2g", 0, 0, 0.3265], ["Mg", "1a", 0, 0, 0], ["Pt", "1d", 0.5, 0.5, 0.5], ["Pt", "2h", 0.5, 0.5, 0.163]], "relaxed_in": "r²SCAN", "starting_structure": "a calculated one from the Alexandria database"}, "values": {"filled_shells": {"Sc 3d": {"electrons_per_atom": 1.8, "centre_eV": -3.14, "lower_mark_eV": -5.2, "upper_mark_eV": -0.5}, "Pt 5d": {"electrons_per_atom": 9.1, "centre_eV": -3.68, "lower_mark_eV": -5.0, "upper_mark_eV": -2.2}}, "states_at_the_fermi_level_per_eV_per_atom": 0.43, "mean_states_per_eV_per_atom_in_ranges_from_the_fermi_level": {"−1.5 to 0 eV": 0.36, "−0.3 to 0 eV": 0.44, "0 to 0.3 eV": 0.45, "0 to 1.5 eV": 0.65}, "shares_at_the_fermi_level_percent": {"Sc 3d": 34, "Pt 5d": 26, "the rest": 40}, "states_at_the_fermi_level_per_eV_per_atom_of_its_element": {"Sc 3d": 0.45, "Pt 5d": 0.23}}, "ground_state": {"method": "r²SCAN", "program": "our DFT code", "energy_above_hull_meV_per_atom": 10, "magnetic_order": "none"}, "notes_on_the_results": {"notes": ["Within 1.5 eV of the Fermi level the density of states, per eV and atom and averaged over about 0.1 eV, is highest (1.11) at the upper end of that range. Within 1.5 eV of the Fermi level it is lowest (0.29) at −0.65 eV.", "The rest of the states lies in shells that aren't named, such as most elements' outer s, or in no orbital, as between the atoms. At the Fermi level it is so large that the named shells are a poor description. Most metals' empty p shells aren't projected on, so their neighbours' counts and shares take in part of that weight."]}, "run_times": {"this_property": ["Our DFT code, r²SCAN single point with density of states (6 atoms, 484 k-points, 2,800-point k-mesh for the density of states): 31 s on 4 vCPUs (AMD EPYC)."]}}